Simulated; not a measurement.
{"formula": "La3YSe6", "space_group": "P2_1/c", "property": "effective masses", "method": {"name": "r²SCAN+rVV10 without spin–orbit coupling or phonons, as the bare bands' conductivity masses, averaged over each edge's carriers at 300 K", "program": "The DFT code and BoltzTraP2 26.3.1", "known_error": "In our tests against HSE06 with spin–orbit coupling, r²SCAN's mean masses were 8% off for the electrons of 12 semiconductors and 13% off for the holes of nine, which were mostly too light."}, "notes": ["A carrier's mass is the harmonic mean over directions.", "The distance to the next band is the least at one k-point, among the states within 0.1 eV of the edge.", "Coordinates of k are in the reciprocal axes of the conventional cell.", "The remaining notes are on the crystal's structure and ground state.", "The gap in r²SCAN+rVV10 is typically 20 to 30% too narrow, by our tests."], "caution": "The crystal's structure or ground state is in some doubt; see the notes after the results.", "structure": {"cell": {"a": 7.087, "b": 7.842, "c": 12.654, "beta": 122.93}, "sites": [["La", "2a", 0, 0, 0], ["La", "4e", 0.2933, 0.0987, 0.7528], ["Y", "2d", 0.5, 0, 0.5], ["Se", "4e", 0.102, 0.0615, 0.258], ["Se", "4e", 0.2563, 0.679, 0.0775], ["Se", "4e", 0.4114, 0.188, 0.0766]], "relaxed_in": "r²SCAN+rVV10", "starting_structure": "a calculated one from the Alexandria database"}, "values": {"electron_mass_mₑ": 1.8, "electron_masses_by_direction_mₑ": {"at 2° from a": 1.4, "along b": 2.1, "at 2° from the normal to the ab plane": 2.4}, "electron_density_of_states_mass_mₑ": 2.5, "effective_density_of_conduction_states_at_300_K_per_cm3": 1e+20, "conduction_bottom_at": "zone-boundary point k = (0.5, 0.5, −0.5)", "distance_to_the_next_conduction_band_eV": 0.0, "hole_mass_mₑ": 0.67, "hole_masses_by_direction_mₑ": {"at 6° from the normal to the ab plane": 0.3, "at 6° from a": 1.6, "along b": 2.1}, "hole_density_of_states_mass_mₑ": 0.88, "effective_density_of_valence_states_at_300_K_per_cm3": 2.1e+19, "valence_top_at": "Γ", "distance_to_the_next_valence_band_eV": 0.13}, "ground_state": {"method": "r²SCAN+rVV10", "program": "dft", "energy_above_hull_meV_per_atom": 76, "magnetic_order": "none"}, "notes_on_the_results": {"notes": ["Two bands meet at the conduction bottom, to within 5 meV.", "The remaining notes are on the crystal's structure and ground state.", "The crystal lies 76 meV per atom above another structure of this formula, one built by analogy with a form of La₃LuSe₆, in space group Pnnm."]}, "run_times": {"this_property": ["r²SCAN+rVV10 single point with band energies, 6 runs (20 atoms, 24 k-points): from 35 s (bands at 33 k-points) to 2.7 min (bands at 320 k-points) on 16 vCPUs (Intel Xeon), summing to 8.3 min.", "BoltzTraP2, band interpolation and Boltzmann transport (20 atoms, 9 bands, 720 irreducible k-points): 15 s on 4 vCPUs (AMD EPYC).", "Together these used 2.2 vCPU-hours."]}}